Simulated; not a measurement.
{"formula": "PdCu4Al5", "space_group": "P4/mmm", "property": "orbital make-up of the electronic states", "method": {"name": "r²SCAN, with Löwdin's projections of the states", "program": "our DFT code", "known_error": "In our tests on 61 crystals, our DFT code and VASP agreed within 0.05 eV on a centre and 1 point on a share nine times in ten, but another choice of orbitals often changes a share by 10 to 60% of itself, and typically moves a centre by 0.1 eV, or by 0.3 for an early metal's d and 0.7 for a metal's p."}, "notes": ["Our DFT code projects the states on free atoms' orbitals, made orthogonal by Löwdin's method, and our own script averages over energy, so counts and shares are approximate.", "A shell's centre is the mean energy of the middle 80% of its filled states, over all its element's atoms, and its marks are the means around their 10% and 90% points. Its count includes its share of the bonds, so a formally empty shell has one too.", "Energies are from the Fermi level, and states are counted down to −12 eV, or −17 for Al 3p. A shell may have gaps between its marks, so its centre is a mean and needn't be a level. Weight in a distant band can pull a mark far out, and the centre too.", "Densities of states are of both spins, and are converged to about 5%, except beside narrow peaks and in dips. Those at the Fermi level are averaged over about 0.1 eV, so beside a steep edge they take in its tail.", "The rest of the states lies in shells that aren't named, such as most elements' outer s, or in no orbital, as between the atoms. Most metals' empty p shells aren't projected on, so their neighbours' counts and shares take in part of that weight."], "values": {"filled_shells": {"Pd 4d": {"electrons_per_atom": 9.4, "centre_eV": -4.53, "lower_mark_eV": -6.5, "upper_mark_eV": -2.6}, "Cu 3d": {"electrons_per_atom": 9.7, "centre_eV": -4.45, "lower_mark_eV": -5.6, "upper_mark_eV": -3.4}, "Al 3p": {"electrons_per_atom": 2.5, "centre_eV": -4.76, "lower_mark_eV": -8.9, "upper_mark_eV": -1.1}}, "states_at_the_fermi_level_per_eV_per_atom": 0.21, "mean_states_per_eV_per_atom_in_ranges_from_the_fermi_level": {"−1.5 to 0 eV": 0.24, "−0.3 to 0 eV": 0.22, "0 to 0.3 eV": 0.21, "0 to 1.5 eV": 0.3}, "shares_at_the_fermi_level_percent": {"Al 3p": 44, "Cu 3d": 12, "Pd 4d": 5, "the rest": 39}, "states_at_the_fermi_level_per_eV_per_atom_of_its_element": {"Pd 4d": 0.098, "Cu 3d": 0.064, "Al 3p": 0.19}}, "structure": {"cell": {"a": 3.047, "c": 14.226}, "sites": [["Pd", "1a", 0, 0, 0], ["Cu", "2g", 0, 0, 0.207], ["Cu", "2g", 0, 0, 0.4026], ["Al", "1d", 0.5, 0.5, 0.5], ["Al", "2h", 0.5, 0.5, 0.1051], ["Al", "2h", 0.5, 0.5, 0.3035]], "relaxed_in": "r²SCAN", "starting_structure": "a calculated one from the Alexandria database"}, "ground_state": {"method": "r²SCAN", "program": "our DFT code", "energy_above_hull_meV_per_atom": 44, "magnetic_order": "none"}, "notes_on_the_results": {"notes": ["Within 1.5 eV of the Fermi level the density of states, per eV and atom and averaged over about 0.1 eV, is highest (0.41) at +1.15 eV. Within 1.5 eV of the Fermi level it is lowest (0.20) at −0.75 eV."]}, "run_times": {"this_property": ["Our DFT code, r²SCAN single point with density of states (10 atoms, 432 k-points, 2,420-point k-mesh for the density of states): 9 s on 16 vCPUs (AMD EPYC)."]}}